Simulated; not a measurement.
{"formula": "Gd3Sn7", "space_group": "Cmmm", "property": "relaxed structure and formation energy", "method": {"name": "r²SCAN", "program": "dft", "known_error": "On alloys and other crystals with few anions or none in our tests, it missed measured formation enthalpies by 0.05 eV per atom and volumes by 1.5% on average. Its competing phases and elements may have used one too. Put on one zero, their energies agreed within 0.13 meV per atom in nine of ten, but about one magnetic run in fifty ended in another state."}, "notes": ["The values with spin–orbit coupling rest on a further run, with no atom moved and the spins started along c. All the others leave it out.", "The hull is built from a list of measured and predicted phases of these elements, in the same method. Most of those were relaxed by a learned potential and then loosely by DFT, which in a few left the potential's cell as it was.", "The states at the Fermi level are averaged over about 0.1 eV.", "A label such as Gd1 counts that element's sites, in the structure's order.", "The formation energy is relative to ferromagnetic hcp Gd and grey Sn.", "Our list of phases has no other structure of this formula, so none was compared.", "r²SCAN puts grey tin, the reference for Sn, about 0.1 eV per atom too far below white tin, the metal (against the real difference in Mehl et al., arXiv:2010.07168). So a metal's formation energy can be about 0.1 eV too high for each Sn atom, as our fit to measured intermetallics also finds, with a wide scatter. That changes its energy above the hull only where elemental Sn is a competing phase.", "r²SCAN can choose the wrong magnetic order in a metal."], "structure": {"cell": {"a": 4.4, "b": 26.92, "c": 4.454}, "sites": [["Gd", "2a", 0, 0, 0], ["Gd", "4j", 0, 0.3128, 0.5], ["Sn", "2c", 0.5, 0, 0.5], ["Sn", "4i", 0, 0.2133, 0], ["Sn", "4i", 0, 0.4039, 0], ["Sn", "4j", 0, 0.0948, 0.5]], "relaxed_in": "r²SCAN", "before_relaxation": {"source": "a measured one from the Crystallography Open Database", "space_group": "Cmmm", "cell": {"a": 4.46, "b": 26.516, "c": 4.382}, "sites": [["Gd", "2a", 0, 0, 0], ["Gd", "4j", 0, 0.317, 0.5], ["Sn", "2c", 0.5, 0, 0.5], ["Sn", "4i", 0, 0.205, 0], ["Sn", "4i", 0, 0.403, 0], ["Sn", "4j", 0, 0.095, 0.5]]}}, "values": {"formation_energy_eV_per_atom": -0.551, "energy_above_hull_meV_per_atom": 7, "cohesive_energy_eV_per_atom": 4.04, "band_gap_eV": 0.0, "states_at_fermi_level_per_eV_per_atom": 0.4, "unenhanced_sommerfeld_coefficient_mJ_per_K2_per_mol_of_atoms": 0.94, "density_g_per_cm3": 8.2, "volume_Å3_per_atom": 26.38, "magnetic_order": "antiferromagnetic", "kind_of_order_is_decided_in_this_method": true, "net_moment_μB_per_formula_unit": 0.0, "formation_energy_with_spin_orbit_eV_per_atom": -0.553, "band_gap_with_spin_orbit_eV": 0.0, "states_at_fermi_level_with_spin_orbit_per_eV_per_atom": 0.39, "dimensions_of_bonding": 3, "is_polar": false, "nearest_neighbours_Å": {"Sn–Sn": 2.96, "Gd–Sn": 3.13}, "neighbours": {"Gd1": "12 Sn (4 at 3.13, 4 at 3.39 and 4 at 3.40 Å) [cuboctahedron]", "Gd2": "10 Sn at 3.21 to 3.48 Å", "Sn1": "4 Gd at 3.13 Å and 8 Sn (4 at 3.37 and 4 at 3.41 Å) [cuboctahedron]", "Sn2": "2 Sn at 2.96 Å and 6 Gd (4 at 3.21 and 2 at 3.48 Å)", "Sn3": "6 Sn (4 at 3.13 and 2 at 3.41 Å) and 4 Gd (2 at 3.31 and 2 at 3.40 Å)", "Sn4": "6 Sn (4 at 3.13 and 2 at 3.37 Å) and 4 Gd (2 at 3.32 and 2 at 3.39 Å)"}, "lowest_mixture_of_other_formulas": [{"formula": "Gd2Sn5", "space_group": "Pmmn", "share_of_atoms": 0.7, "formation_energy_eV_per_atom": -0.533, "structure_is_by_analogy": true}, {"formula": "GdSn2", "space_group": "Cmcm", "share_of_atoms": 0.3, "formation_energy_eV_per_atom": -0.615, "structure_is_from": "the Materials Project"}], "energy_above_that_mixture_meV_per_atom": 7}, "measured": ["Measured at an unlisted temperature: a = 4.460 Å, b = 26.516 Å and c = 4.382 Å (Dopovidi Akademii Nauk Ukrains'koi RSR, Seriya B: Geologichni, Khimichni ta Biologichni Nauki, page 51, 1986; COD 1522912). The relaxed volume is 1.8% larger. In the measured cell, the relaxed fractional coordinates put every atom within 0.22 Å of its measured place.", "Measured: volume 25.91 Å³/atom (diffraction)."], "notes_on_the_results": {"notes": ["DFT reaches this structure both by itself and after a learned potential has taken the relaxation's first steps. No distortion of lower symmetry was looked for, except any that an order of spins or orbitals brings, so the crystal may be unstable against one.", "The relaxed crystal is itself among the listed phases, and the Materials Project or the COD lists a sample in its space group."]}, "run_times": {"relaxation_and_ground_state": ["r²SCAN single point, 2 runs (10 atoms, spin-polarised): 19 s (48 k-points) and 20 s (30 k-points) on 4 vCPUs (AMD EPYC).", "r²SCAN single point, 15 runs (spin-polarised): from 10 s (10 atoms, 243 k-points, light settings) to 2.7 min (20 atoms, 240 k-points) on 16 vCPUs (AMD EPYC), summing to 7.2 min.", "r²SCAN relaxation, 4 runs (10 atoms, spin-polarised): from 21 s (160 k-points, 5 steps) to 33 s (480 k-points, 4 steps) on 16 vCPUs (AMD EPYC), summing to 1.8 min.", "r²SCAN single point with band energies (20 atoms, 240 k-points, bands at 159 k-points, spin-polarised): 4.2 min on 16 vCPUs (AMD EPYC).", "r²SCAN single point with density of states (20 atoms, 40 k-points, 320-point k-mesh for the density of states, spin-polarised): 90 s on 16 vCPUs (AMD EPYC).", "r²SCAN+SOC single point with density of states (20 atoms, 40 k-points, 320-point k-mesh for the density of states): 36 min on 16 vCPUs (AMD EPYC).", "Together these used 13 vCPU-hours."]}}